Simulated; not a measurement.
{"formula": "Rb2Cu2HgCl6", "space_group": "C2/m", "property": "refractive index and optical absorption", "method": {"name": "r²SCAN+rVV10 by independent particles, moved to HSE06's gap, without excitons, local fields, phonons or spin–orbit coupling", "program": "dft", "known_error": "In our tests on 54 crystals with direct gaps over 1.2 eV, it missed the refractive index measured below the gap by 3% on average, while Abbe numbers were about a quarter too high, and absorption near the edge was often only half the measured."}, "notes": ["The onsets share the error of HSE06's gap. In our tests on 80 compounds of Cu or Ag, HSE06 missed the measured gap by 0.35 eV on average, and was usually too narrow.", "The remaining notes are on the crystal's structure and ground state.", "r²SCAN binds monovalent Cu in halides too weakly against divalent Cu and the metal, by 0.3 to 0.5 eV for each Cu atom in our tests against measurement. So it makes the real CuCl, CuBr and CuI unstable, and halides with less Cu too stable.", "r²SCAN+rVV10 puts Cu's and Ag's filled d levels too high, so such a compound's gap is typically 1 to 2 eV too narrow, and can close."], "caution": "Some of these results are doubtful; see the notes after them.", "structure": {"cell": {"a": 12.803, "b": 7.212, "c": 7.263, "beta": 119.47}, "sites": [["Rb", "4i", 0.2314, 0, 0.7098], ["Cu", "4i", 0.4433, 0, 0.2947], ["Hg", "2a", 0, 0, 0], ["Cl", "4i", 0.2487, 0, 0.1782], ["Cl", "8j", 0.0439, 0.2482, 0.297]], "relaxed_in": "r²SCAN+rVV10", "starting_structure": "a calculated one from the Alexandria database"}, "values": {"refractive_index_at_long_wavelengths": 2.01, "electronic_permittivity": 4.05, "refractive_index_at_589_nm": 2.31, "refractive_index_at_589_nm_by_polarisation": {"along b": 2.26, "at 16° from c": 2.27, "at 14° from a": 2.42}, "birefringence_at_long_wavelengths": 0.119, "birefringence_at_589_nm": 0.163, "abbe_number": null, "onset_of_direct_absorption_at_1_per_μm_eV": 1.79, "onset_above_band_gap_eV": 0.25, "onset_of_direct_absorption_at_10_per_μm_eV": 2.37, "direct_absorption_at_589_nm_per_μm": 5.8, "efficiency_of_an_ideal_solar_cell_0.5_μm_thick_by_direct_absorption_percent": 22.8}, "ground_state": {"method": "r²SCAN+rVV10", "program": "dft", "energy_above_hull_meV_per_atom": 43, "magnetic_order": "none"}, "notes_on_the_results": {"notes": ["Every transition is moved up by 1.04 eV, which makes the least direct gap 1.54 eV, as in HSE06. That is also its band gap.", "The transition across r²SCAN+rVV10's least direct gap, at Γ, is forbidden or nearly so: its Kane energy 2|p|²/m is under 0.01 eV. No transition at that point up to 3.0 eV higher has a mean Kane energy of 1 eV.", "Some polarisation reaches 1 per μm at 1.76 eV, and at 2.11 eV all of them do, a spread of 0.35 eV. The first polarisation lies along b and the last at 15° from c, 90° apart.", "Up to 9 eV, the mean ε₂, smoothed by 0.1 eV, has peaks of 3.0 at 3.1 eV and 2.0 at 5.5 eV.", "Light of 589 nm lies above the direct gap, so the index there is the real part of a complex one, which we haven't tested and which can change fast with the wavelength. The mean index doesn't rise from 656 nm to 486, where it is 2.32 and 2.22, so it has no Abbe number.", "Sunlight (AM1.5G) offers 27.7 mA/cm² above the band gap of 1.54 eV, of which a film 500 nm thick on a mirror, with no reflection at its front, absorbs 20.1. With only the radiative loss of a perfect absorber with that gap, a film's efficiency would be 22.8%. That is as uncertain as the absorption near the edge.", "The shift exceeds the gap that it corrects, so the strength of the absorption near the edge is uncertain. If p, d or f levels of Hg form a band edge, spin–orbit coupling mixes them, which can brighten a weak or forbidden transition, though not one that parity forbids, and can shrink the spread between polarisations."]}, "run_times": {"this_property": ["HSE06 single point with band energies (11 atoms, 48 k-points, bands at 3 k-points): 35 s on 16 vCPUs (Intel Xeon).", "r²SCAN+rVV10 single point with independent-particle optics (11 atoms, 120 k-points, 60-point k-mesh for the optics, 112 bands, k·p interpolation between the k-points): 37 s on 16 vCPUs (Intel Xeon).", "r²SCAN+rVV10 single point with independent-particle optics (11 atoms, 120 k-points, 1 k-point for the optics, 15 empty bands): 8 s on 16 vCPUs (AMD EPYC).", "Together these used 21 vCPU-minutes."]}}